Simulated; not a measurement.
{"formula": "PtS2", "space_group": "R-3m", "property": "shifts of the vibrations at Γ with pressure", "method": {"name": "harmonic modes at Γ, from force constants by displacements in r²SCAN+rVV10, in cells with 2% less and more volume, with the shape and atoms relaxed", "program": "The DFT code, with our own scripts for the modes and their slopes", "known_error": "In our tests on 14 insulators without moments, half of 62 measured slopes, all under 10 cm⁻¹ per GPa, were met within 0.4, and nine in ten within 1.1."}, "notes": ["A Grüneisen parameter is −d ln ν/d ln V, and a slope is that times the frequency over the bulk modulus, both at zero pressure and 0 K.", "Under 50 cm⁻¹ neither a Grüneisen parameter nor a slope counts as a value, since a small error in the forces can change them much.", "In our tests, two codes' Grüneisen parameters differed by up to 0.15 for lines above 170 cm⁻¹, and mostly by up to 0.4 for those from 90 to 150, and none under 90 was compared. For a line near 90 cm⁻¹ that pressure softens fast, they were −5.9 and −4.4.", "Polar modes are taken at their transverse frequencies.", "The values leave out spin–orbit coupling."], "caution": "The crystal's structure or ground state is in some doubt; see the notes after the results.", "values": {"highest_mode_slope_cm-1_per_GPa": 4.7, "highest_mode_gruneisen_parameter": 0.39, "least_gruneisen_parameter_of_modes_from_50_cm-1": 0.08, "modes": [{"frequency_cm-1": 29, "symmetry": "Eg", "allowed_in": "Raman", "gruneisen_parameter": null, "slope_cm-1_per_GPa": null, "kinetic_energy_and_motion": "Pt 77%, S 23%"}, {"frequency_cm-1": 40, "symmetry": "A1g", "allowed_in": "Raman", "gruneisen_parameter": null, "slope_cm-1_per_GPa": null, "kinetic_energy_and_motion": "Pt 78%, S 22%"}, {"frequency_cm-1": 300, "symmetry": "Eu", "allowed_in": "infrared", "gruneisen_parameter": 0.13, "slope_cm-1_per_GPa": 1.3, "kinetic_energy_and_motion": "S 99%"}, {"frequency_cm-1": 300, "symmetry": "Eg", "allowed_in": "Raman", "gruneisen_parameter": 0.08, "slope_cm-1_per_GPa": 0.9, "kinetic_energy_and_motion": "S 98%; stretches Pt–S"}, {"frequency_cm-1": 315, "symmetry": "Eu", "allowed_in": "infrared", "gruneisen_parameter": 0.17, "slope_cm-1_per_GPa": 1.8, "kinetic_energy_and_motion": "S 76%, Pt 24%; stretches Pt–S"}, {"frequency_cm-1": 327, "symmetry": "A2u", "allowed_in": "infrared", "gruneisen_parameter": 0.09, "slope_cm-1_per_GPa": 1.0, "kinetic_energy_and_motion": "S 76%, Pt 24%"}, {"frequency_cm-1": 330, "symmetry": "Eg", "allowed_in": "Raman", "gruneisen_parameter": 0.7, "slope_cm-1_per_GPa": 8.1, "kinetic_energy_and_motion": "S 79%, Pt 21%; stretches Pt–S"}, {"frequency_cm-1": 337, "symmetry": "A1g", "allowed_in": "Raman", "gruneisen_parameter": 0.31, "slope_cm-1_per_GPa": 3.6, "kinetic_energy_and_motion": "S 83%, Pt 17%"}, {"frequency_cm-1": 338, "symmetry": "A2u", "allowed_in": "infrared", "gruneisen_parameter": 0.15, "slope_cm-1_per_GPa": 1.8, "kinetic_energy_and_motion": "S 100%"}, {"frequency_cm-1": 347, "symmetry": "A1g", "allowed_in": "Raman", "gruneisen_parameter": 0.39, "slope_cm-1_per_GPa": 4.7, "kinetic_energy_and_motion": "S 96%"}], "bulk_modulus_GPa": 28, "percent_change_of_axes_for_1_percent_of_volume": {"a": 0.03, "c": 0.94}}, "structure": {"cell": {"a": 3.54, "c": 31.952}, "sites": [["Pt", "6c", 0, 0, 0.0805], ["S", "6c", 0, 0, 0.214], ["S", "6c", 0, 0, 0.3754]], "relaxed_in": "r²SCAN+rVV10", "starting_structure": "a calculated one from the Open Quantum Materials Database"}, "ground_state": {"method": "r²SCAN+rVV10", "program": "dft", "energy_above_hull_meV_per_atom": 0, "magnetic_order": "none"}, "notes_on_the_results": {"notes": ["A separate calculation of its harmonic spectrum, by frozen waves, found no imaginary mode at its own wavevectors.", "The remaining notes are on the crystal's structure and ground state.", "At its size, the gap in r²SCAN+rVV10 is typically 20 to 40% too narrow, by our tests, and can be under half the real one."]}, "run_times": {"this_property": ["r²SCAN+rVV10 relaxation in a fixed cell, 5 runs (6 atoms, 432 k-points): from 6 s (1 step) to 7 s (3 steps) on 16 vCPUs (AMD EPYC), summing to 32 s.", "r²SCAN+rVV10 finite-difference Γ-point phonons with their ground state, 4 runs (6 atoms): from 23 s (196 k-points) to 54 s (784 k-points) on 16 vCPUs (Intel Xeon), summing to 2.8 min.", "Together these used 54 vCPU-minutes."]}}